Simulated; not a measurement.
{"formula": "RhPd2Al3", "space_group": "P-3m1", "property": "orbital make-up of the electronic states", "method": {"name": "r²SCAN, with Löwdin's projections of the states", "program": "our DFT code", "known_error": "In our tests on 61 crystals, our DFT code and VASP agreed within 0.05 eV on a centre and 1 point on a share nine times in ten, but another choice of orbitals often changes a share by 10 to 60% of itself, and typically moves a centre by 0.1 eV, or by 0.3 for an early metal's d and 0.7 for a metal's p."}, "notes": ["Our DFT code projects the states on free atoms' orbitals, made orthogonal by Löwdin's method, and our own script averages over energy, so counts and shares are approximate.", "A shell's centre is the mean energy of the middle 80% of its filled states, over all its element's atoms, and its marks are the means around their 10% and 90% points. Its count includes its share of the bonds, so a formally empty shell has one too.", "Energies are from the Fermi level, and states are counted down to −12 eV, or −17 for Al 3p. A shell may have gaps between its marks, so its centre is a mean and needn't be a level. Weight in a distant band can pull a mark far out, and the centre too.", "Densities of states are of both spins, and are converged to about 5%, except beside narrow peaks and in dips. Those at the Fermi level are averaged over about 0.1 eV, so beside a steep edge they take in its tail.", "The rest of the states lies in shells that aren't named, such as most elements' outer s, or in no orbital, as between the atoms. Most metals' empty p shells aren't projected on, so their neighbours' counts and shares take in part of that weight."], "values": {"filled_shells": {"Rh 4d": {"electrons_per_atom": 8.6, "centre_eV": -3.07, "lower_mark_eV": -5.6, "upper_mark_eV": -1.3}, "Pd 4d": {"electrons_per_atom": 9.3, "centre_eV": -4.28, "lower_mark_eV": -6.2, "upper_mark_eV": -2.3}, "Al 3p": {"electrons_per_atom": 2.1, "centre_eV": -4.49, "lower_mark_eV": -8.1, "upper_mark_eV": -0.9}}, "states_at_the_fermi_level_per_eV_per_atom": 0.42, "mean_states_per_eV_per_atom_in_ranges_from_the_fermi_level": {"−1.5 to 0 eV": 0.33, "−0.3 to 0 eV": 0.49, "0 to 0.3 eV": 0.4, "0 to 1.5 eV": 0.28}, "shares_at_the_fermi_level_percent": {"Al 3p": 37, "Rh 4d": 27, "Pd 4d": 22, "the rest": 14}, "states_at_the_fermi_level_per_eV_per_atom_of_its_element": {"Rh 4d": 0.68, "Pd 4d": 0.28, "Al 3p": 0.31}}, "structure": {"cell": {"a": 4.282, "c": 5.248}, "sites": [["Rh", "1a", 0, 0, 0], ["Pd", "2d", "1/3", "2/3", 0.3313], ["Al", "1b", 0, 0, 0.5], ["Al", "2d", "1/3", "2/3", 0.8386]], "relaxed_in": "r²SCAN", "starting_structure": "a calculated one from the Alexandria database"}, "ground_state": {"method": "r²SCAN", "program": "our DFT code", "energy_above_hull_meV_per_atom": 64, "magnetic_order": "none"}, "notes_on_the_results": {"notes": ["Within 1.5 eV of the Fermi level the density of states, per eV and atom and averaged over about 0.1 eV, is highest (0.50) at −0.20 eV. It stays above half of that from −0.88 to +0.72 eV. Within 1.5 eV of the Fermi level it is lowest (0.15) at −1.25 eV."]}, "run_times": {"this_property": ["Our DFT code, r²SCAN single point with density of states (6 atoms, 700 k-points, 4,212-point k-mesh for the density of states): 16 s on 16 vCPUs (Intel Xeon)."]}}